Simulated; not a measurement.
{"formula": "K4GeSe4", "space_group": "P-43n", "property": "point defect", "of": {"defect": "Ba on K's site", "site": ["K", "24i", 0.089, 0.3507, 0.8677]}, "method": {"name": "r²SCAN+rVV10 supercell at one k-point, searched from several starting structures in PBEsol, corrected for its size, and set against HSE06's band edges", "program": "VASP 6.6.1, with our DFT code for the band edges and the permittivity, and pydefect 0.10.1 for the correction"}, "notes": ["Each charge's spin was chosen at a k-point that splits degenerate levels, and in PBEsol unless another came close there, so a higher one may be the true one. Only the nearest neighbours are listed, so longer bonds may be left out. HSE06 often makes so wide a gap too narrow, by a few tenths of an eV or, in the widest, by over 2 eV, so levels may lie further from one edge or both than is given, and one just inside the true gap may be missed. The edges' error also passes into the formation energies of charged states, and of those with a shallow or localised carrier.", "The remaining notes are on the crystal's structure and ground state.", "The gap in r²SCAN+rVV10 is typically 20 to 30% too narrow, by our tests."], "caution": "Some of these results are doubtful; see the notes after them.", "structure": {"cell": {"a": 13.19}, "sites": [["K", "8e", 0.1498, 0.1498, 0.1498], ["K", "24i", 0.089, 0.3507, 0.8677], ["Ge", "2a", 0, 0, 0], ["Ge", "6c", 0.25, 0.5, 0], ["Se", "8e", 0.3969, 0.3969, 0.3969], ["Se", "24i", 0.0984, 0.3472, 0.614]], "relaxed_in": "r²SCAN+rVV10", "starting_structure": "a calculated one from the Materials Project"}, "values": {"host_band_gap_eV": 3.23, "stable_charges": null, "transition_levels": [{"charges": "+1/0", "above_valence_band_eV": null, "below_conduction_band_eV": null}, {"charges": "0/-1", "above_valence_band_eV": null, "below_conduction_band_eV": null}], "formation_energy_with_fermi_level_at_valence_band_top_eV": {"+1": -0.91, "0": null, "-1": 4.39}, "formation_energy_with_fermi_level_in_mid_gap_eV": null, "growth_for_these_energies": {"favours_the_defect": "most", "chemical_potentials_from_elements_at_0_K_eV": {"Ba": -4.25, "K": -2.0}, "in_equilibrium_with": ["solid K₃GeSe₃ from the Materials Project", "solid BaSe from the Materials Project"]}, "unpaired_electrons": {"+1": 0, "0": 1, "-1": null}}, "ground_state": {"method": "r²SCAN+rVV10", "program": "our DFT code", "energy_above_hull_meV_per_atom": 0, "magnetic_order": "none"}, "notes_on_the_results": {"notes": ["Charges from +1 to −3 were calculated, in a supercell of 72 atoms whose images lie 13.2 Å apart. There, at one mean-value k-point, away from Γ, VASP relaxed 25 defect structures with PBEsol, and then, with r²SCAN+rVV10, the best at each charge that the defect held. A relaxation stops, often at its first step in the second functional, once it is predicted to gain under 4 meV more in the first or 8 meV in the second, and that gain is counted. One that runs out of steps may have up to 50 meV left. The size correction (after Kumagai and Oba) uses a static permittivity of 6.6. Of two sites it is on the one that is lowest at a charge of +1, by 0.07 eV in PBEsol. Its other charges were started only there, and on another site its levels may differ.", "Aligned by the mean electrostatic potential, HSE06's valence-band top lies 0.35 eV below r²SCAN+rVV10's, and its conduction-band bottom 0.26 eV above r²SCAN+rVV10's, whose gap is 2.62 eV with the supercell's settings. Unless it is said below, a deep level stays put while those edges move, so its depth changes by that edge's shift.", "The charges' crossing (+1/−1) lies 2.65 eV above the valence-band top.", "At a charge of +1, it has 6 Se at 3.21 to 3.43 Å and 1 Ge at 3.45 Å, where K had 6 Se at 3.27 to 3.47 Å and 1 Ge at 3.38 Å. At a charge of −1, it has 1 Ge at 3.10 Å and 6 Se at 3.31 to 3.45 Å, where K had 6 Se at 3.27 to 3.47 Å and 1 Ge at 3.38 Å, and lies 0.4 Å off the site. At a charge of 0 the defect has the localised electron. 26% of its orbital is on one Ge, with 62% in all on four Se nearby. The Ge's 4 bonds to Se, of 2.33 to 2.38 Å, lengthen by between 0.13 and 0.18 Å.", "The following capture's numbers are only for information, and aren't settled, since the energy of one of its two charges isn't. At a charge of 0 the defect can capture a hole from the valence-band top, which frees 2.08 eV. The atoms then move, by 4.0 amu^½ Å in mass-weighted distance, and give 0.82 eV to phonons, so the emission peaks at 1.26 eV. Of that relaxation, 0.16 eV is the correction for the cell's size, mostly for the ions' polarisation beyond it. The motion and its forces are only those within the cell. By the forces that set off that motion, the phonons' mean energy is 21 meV, and so the Huang–Rhys factor is 39. That makes the band 0.31 eV wide at half its height in the cold, and 0.50 eV at 300 K. The two states' parabolas cross 0.48 eV up, which is the classical barrier to capture without light. Any error in HSE06's gap passes into these energies.", "The spin isn't settled, since with two unpaired electrons the charge of −1 lies only about 0.12 eV higher than with none.", "At a charge of 0 the electron is loosely trapped. In our tests such ones came out up to 1.1 eV deeper than in HSE06, so that charge's energy and levels aren't settled. That charge may be the lowest in mid-gap, so the energy there isn't settled.", "These numbers aren't settled, and are only for information. The charges that came out stable are +1, 0 and −1. With the Fermi level at the valence-band top, the formation energy came out at 1.17 eV at a charge of 0. A localised carrier's energy is from an orbital of the distorted cell without it, and moves with its band edge from r²SCAN to HSE06. Counted from the valence-band top, the runs put the level (+1/0) at 2.08 eV and the level (0/−1) at 3.22 eV. In mid-gap the formation energy came out at 0.70 eV.", "With the Fermi level less than 0.91 eV above the valence-band top its energy is below zero, so it would form until it had pushed the Fermi level back."], "on_the_method": {"known_error": "Twenty donors' levels were 0.15 eV from measured ones on average, but the seven deeper than 0.1 eV were 0.4 off and the worst 1.4; formation energies were 0.5 eV off for Schottky and Frenkel pairs, nearly all in halides, and a like calculation of neutral oxygen vacancies was 0.8 eV off."}}, "run_times": {"this_property": ["Our DFT code, r²SCAN single point (72 atoms, 4 k-points): 59 s on 4 vCPUs (Intel Xeon).", "Our DFT code, r²SCAN single point (72 atoms, 3×3×3 k-mesh): 55 s on 16 vCPUs (Intel Xeon).", "Our DFT code, r²SCAN single point with band energies, 4 runs (72 atoms): from 40 s (4 k-points, bands at 7 k-points) to 63 s (4 k-points, bands at 6 k-points) on 16 vCPUs (Intel Xeon), summing to 3.5 min.", "Our DFT code, HSE06 single point with band energies (72 atoms, 4 k-points, bands at 1 k-point): 46 min on 32 vCPUs (Intel Xeon).", "Our DFT code, r²SCAN DFPT Γ-point phonons, permittivity and Born charges with their ground state (72 atoms, 2×2×2 k-mesh, 4×4×4 k-mesh for the field's response in a reduced basis): 2.3 h on 32 vCPUs (Intel Xeon).", "pydefect, finite-size charge corrections, 33 runs: 2 to 4 s each on 4 vCPUs, summing to 98 s.", "Its runs, timed or not, include those on the perfect crystal, and any on an element, but not those behind its hull of competing phases."]}}